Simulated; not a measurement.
{"material": "GaAs/Ge₀.₈₇₅Sn₀.₁₂₅ on GaAs(110)", "family": "junctions between semiconductors of different families", "design": {"substrate": "GaAs", "face": "110", "first": "GaAs", "second": "Ge0.875Sn0.125"}, "junction": "GaAs/Ge₀.₈₇₅Sn₀.₁₂₅ on GaAs(110)", "substrate": "GaAs", "face": "110", "method": "VASP. Each layer is strained to the substrate's lattice and relaxed in r²SCAN+rVV10. Its band edges are HSE06's, plus the shift that spin–orbit coupling gives the valence edge in r²SCAN. A superlattice of the two, relaxed in r²SCAN, lines them up. An alloy's conduction edge is the centre of its lowest unfolded valley. Its valence edge comes from the centre of its cell's three top levels, split again by the standard three-band formula, with its parents' calculated splitting under this strain and the cell's own strength of spin–orbit coupling.", "check_against_measurements": {"summary": "Against 14 measured junctions between families, the barrier for holes missed by 0.38 eV on average and by up to 0.75. Ten have germanium or its tin alloy as one side, six of them from one laboratory, and all ten steps came out too large in size. Only two join a III–V to a II–VI, and both came out about 0.2 eV too small. The other two, with silicon and copper chloride, came out 0.6 eV too small, and silicon-rich layers were left out of these rules after that was seen. Ten were measured on (001), where the offset depends on the interface's make-up, and all were calculated on (110). Barriers for electrons missed by 0.34 on average, their changes were no better than predicting none, and the gaps weren't scored.", "properties": {"barrier for holes": {"bar": "missed, with values 0.38 eV off on average against a bar of 0.34, though its error in a change is 0.17 where predicting no change has 0.49", "least_change_taken_as_resolved": "0.65 eV"}}, "failed": {"barrier for electrons": "an error in a change of 0.34 eV, against a bar of 0.17 and 0.33 for predicting no change"}}, "limits": "The atoms are at rest and the interfaces abrupt. Each layer is taken as coherent and uniform, whether or not it could be grown so. This method's gaps are mostly too small, by up to about 0.3 eV in cubic III–V compounds, 0.5 in cubic II–VI ones and 0.9 in ZnO, so it can close a narrow gap that is really open. Real interfaces between families mix and dope each other, which is left out. Against the centre of the top levels in cells of 256 atoms, in r²SCAN without spin–orbit coupling, an alloy's valence edge was mostly within 0.04 eV, but up to 0.12 too low in alloys of very unlike anions, whose highest, partly localised level lay up to 0.18 above it. The small cell also mixes the valleys, so the conduction edge can lie 0.3 eV above the cell's lowest level, and is then uncertain by about 0.1.", "definition": "A barrier is the step in energy that a carrier meets in passing from the first layer into the second, as the mean of the superlattice's two interfaces. For electrons it is the second layer's conduction edge less the first's, and for holes the first layer's valence edge less the second's.", "barriers_eV": {"HSE06": {"electrons": -0.186, "holes": -0.855}, "HSE06 with spin–orbit coupling": {"electrons": -0.186, "holes": -0.851}}, "alignment_as_calculated": "of type I, with both carriers in the second layer, though its smaller barrier is near enough to zero for the method's error to change the type", "first_layer": {"material": "GaAs", "cell": "four atoms", "unstrained_a_by_Vegards_law_A": 5.651, "mean_strain_in_plane_percent": 0.0, "strain_along_growth_axis_percent": -0.0, "mean_tensile_stress_in_plane_GPa": -0.0, "mean_bond_lengths_A": {"Ga–As": 2.447}, "band_gap_eV": {"HSE06": 1.412, "HSE06 with spin–orbit coupling": 1.304}, "HSE06_valleys_above_conduction_edge_eV": {"Γ": [-0.0], "L": [0.35, 0.35, 0.35, 0.35], "Δ": [0.62, 0.62, 0.62], "X": [0.65, 0.65, 0.65]}, "r2SCAN_splitting_of_top_two_valence_bands_eV": 0.0, "structure_before_relaxing": {"cell_A": [[3.996, 0.0, 0.0], [0.0, 5.651, 0.0], [0.0, 0.0, 3.996]], "symbols": ["Ga", "As", "Ga", "As"], "positions_A": [[0.0, 0.0, 0.999], [0.0, 1.413, 2.997], [1.998, 2.826, 2.997], [1.998, 4.238, 0.999]]}, "structure_after_relaxing": {"cell_A": [[3.996, 0.0, 0.0], [0.0, 5.651, 0.0], [0.0, 0.0, 3.996]], "symbols": ["Ga", "As", "Ga", "As"], "positions_A": [[0.0, 0.0, 0.999], [0.0, 1.413, 2.997], [1.998, 2.826, 2.997], [1.998, 4.238, 0.999]]}}, "second_layer": {"material": "Ge0.875Sn0.125", "cell": "one special quasirandom structure of 32 atoms", "unstrained_a_by_Vegards_law_A": 5.761, "mean_strain_in_plane_percent": -1.91, "strain_along_growth_axis_percent": 1.18, "mean_tensile_stress_in_plane_GPa": -3.3, "mean_bond_lengths_A": {"Ge–Ge": 2.443, "Ge–Sn": 2.57, "Sn–Sn": 2.685}, "band_gap_eV": {"HSE06": 0.371, "HSE06 with spin–orbit coupling": 0.268}, "HSE06_valleys_above_conduction_edge_eV": {"L": [0.38, 0.35, 0.02, 0.0], "Γ": [0.11], "Δ": [0.5, 0.49, 0.23], "X": [0.64, 0.57, 0.28]}, "splitting_of_top_two_valence_bands_from_its_parents_under_this_strain_eV": 0.128, "small_cells_own_highest_level_above_the_valence_edge_eV": 0.014, "structure_before_relaxing": {"cell_A": [[7.992, 0.0, 0.0], [0.0, 11.302, 0.0], [0.0, 0.0, 8.242]], "symbols": ["Ge", "Ge", "Ge", "Ge", "Ge", "Ge", "Ge", "Sn", "Ge", "Ge", "Ge", "Ge", "Ge", "Sn", "Ge", "Sn", "Ge", "Ge", "Ge", "Ge", "Ge", "Ge", "Ge", "Ge", "Ge", "Ge", "Ge", "Ge", "Ge", "Ge", "Sn", "Ge"], "positions_A": [[0.0, 0.0, 1.03], [0.0, 1.413, 3.091], [1.998, 2.826, 3.091], [1.998, 4.238, 1.03], [0.0, 0.0, 5.151], [0.0, 1.413, 7.212], [1.998, 2.826, 7.212], [1.998, 4.238, 5.151], [0.0, 5.651, 1.03], [0.0, 7.064, 3.091], [1.998, 8.476, 3.091], [1.998, 9.889, 1.03], [0.0, 5.651, 5.151], [0.0, 7.064, 7.212], [1.998, 8.476, 7.212], [1.998, 9.889, 5.151], [3.996, 0.0, 1.03], [3.996, 1.413, 3.091], [5.994, 2.826, 3.091], [5.994, 4.238, 1.03], [3.996, 0.0, 5.151], [3.996, 1.413, 7.212], [5.994, 2.826, 7.212], [5.994, 4.238, 5.151], [3.996, 5.651, 1.03], [3.996, 7.064, 3.091], [5.994, 8.476, 3.091], [5.994, 9.889, 1.03], [3.996, 5.651, 5.151], [3.996, 7.064, 7.212], [5.994, 8.476, 7.212], [5.994, 9.889, 5.151]]}, "structure_after_relaxing": {"cell_A": [[7.992, 0.0, 0.0], [0.0, 11.302, 0.0], [0.0, 0.0, 8.243]], "symbols": ["Ge", "Ge", "Ge", "Ge", "Ge", "Ge", "Ge", "Sn", "Ge", "Ge", "Ge", "Ge", "Ge", "Sn", "Ge", "Sn", "Ge", "Ge", "Ge", "Ge", "Ge", "Ge", "Ge", "Ge", "Ge", "Ge", "Ge", "Ge", "Ge", "Ge", "Sn", "Ge"], "positions_A": [[0.002, 0.012, 1.051], [-0.015, 1.428, 3.063], [2.012, 2.745, 3.003], [2.015, 4.18, 1.064], [-0.061, 0.112, 5.135], [-0.033, 1.401, 7.244], [1.994, 2.762, 7.306], [2.008, 4.176, 5.127], [-0.007, 5.536, 1.132], [-0.033, 7.05, 3.048], [1.997, 8.409, 3.004], [2.018, 9.893, 1.053], [-0.081, 5.643, 5.033], [0.049, 6.961, 7.237], [2.09, 8.477, 7.314], [2.012, 9.88, 5.144], [4.003, 0.031, 1.064], [4.007, 1.421, 3.062], [5.972, 2.836, 3.077], [5.976, 4.194, 1.049], [4.056, 0.133, 5.123], [4.025, 1.405, 7.245], [5.992, 2.86, 7.229], [5.968, 4.214, 5.134], [4.003, 5.616, 1.048], [4.024, 7.053, 3.063], [5.99, 8.515, 3.069], [5.986, 9.973, 1.133], [4.058, 5.721, 5.143], [3.965, 6.983, 7.25], [5.924, 8.613, 7.213], [5.981, 9.993, 5.034]]}}, "superlattice_before_relaxing": {"cell_A": [[7.992, 0.0, 0.0], [0.0, 11.302, 0.0], [0.0, 0.0, 32.47]], "symbols": ["Ga", "As", "Ga", "As", "Ga", "As", "Ga", "As", "Ga", "As", "Ga", "As", "Ga", "As", "Ga", "As", "Ga", "As", "Ga", "As", "Ga", "As", "Ga", "As", "Ga", "As", "Ga", "As", "Ga", "As", "Ga", "As", "Ga", "As", "Ga", "As", "Ga", "As", "Ga", "As", "Ga", "As", "Ga", "As", "Ga", "As", "Ga", "As", "Ga", "As", "Ga", "As", "Ga", "As", "Ga", "As", "Ga", "As", "Ga", "As", "Ga", "As", "Ga", "As", "Ge", "Ge", "Ge", "Ge", "Ge", "Ge", "Ge", "Sn", "Ge", "Ge", "Ge", "Ge", "Ge", "Sn", "Ge", "Sn", "Ge", "Ge", "Ge", "Ge", "Ge", "Ge", "Ge", "Ge", "Ge", "Ge", "Ge", "Ge", "Ge", "Ge", "Sn", "Ge", "Ge", "Ge", "Ge", "Ge", "Ge", "Ge", "Ge", "Sn", "Ge", "Ge", "Ge", "Ge", "Ge", "Sn", "Ge", "Sn", "Ge", "Ge", "Ge", "Ge", "Ge", "Ge", "Ge", "Ge", "Ge", "Ge", "Ge", "Ge", "Ge", "Ge", "Sn", "Ge"], "positions_A": [[0.0, 0.0, 0.999], [0.0, 1.413, 2.997], [1.998, 2.826, 2.997], [1.998, 4.238, 0.999], [0.0, 0.0, 4.995], [0.0, 1.413, 6.993], [1.998, 2.826, 6.993], [1.998, 4.238, 4.995], [0.0, 0.0, 8.991], [0.0, 1.413, 10.989], [1.998, 2.826, 10.989], [1.998, 4.238, 8.991], [0.0, 0.0, 12.987], [0.0, 1.413, 14.984], [1.998, 2.826, 14.984], [1.998, 4.238, 12.987], [0.0, 5.651, 0.999], [0.0, 7.064, 2.997], [1.998, 8.476, 2.997], [1.998, 9.889, 0.999], [0.0, 5.651, 4.995], [0.0, 7.064, 6.993], [1.998, 8.476, 6.993], [1.998, 9.889, 4.995], [0.0, 5.651, 8.991], [0.0, 7.064, 10.989], [1.998, 8.476, 10.989], [1.998, 9.889, 8.991], [0.0, 5.651, 12.987], [0.0, 7.064, 14.984], [1.998, 8.476, 14.984], [1.998, 9.889, 12.987], [3.996, 0.0, 0.999], [3.996, 1.413, 2.997], [5.994, 2.826, 2.997], [5.994, 4.238, 0.999], [3.996, 0.0, 4.995], [3.996, 1.413, 6.993], [5.994, 2.826, 6.993], [5.994, 4.238, 4.995], [3.996, 0.0, 8.991], [3.996, 1.413, 10.989], [5.994, 2.826, 10.989], [5.994, 4.238, 8.991], [3.996, 0.0, 12.987], [3.996, 1.413, 14.984], [5.994, 2.826, 14.984], [5.994, 4.238, 12.987], [3.996, 5.651, 0.999], [3.996, 7.064, 2.997], [5.994, 8.476, 2.997], [5.994, 9.889, 0.999], [3.996, 5.651, 4.995], [3.996, 7.064, 6.993], [5.994, 8.476, 6.993], [5.994, 9.889, 4.995], [3.996, 5.651, 8.991], [3.996, 7.064, 10.989], [5.994, 8.476, 10.989], [5.994, 9.889, 8.991], [3.996, 5.651, 12.987], [3.996, 7.064, 14.984], [5.994, 8.476, 14.984], [5.994, 9.889, 12.987], [0.002, 0.012, 17.034], [7.977, 1.428, 19.046], [2.012, 2.745, 18.986], [2.015, 4.18, 17.047], [7.931, 0.112, 21.118], [7.959, 1.401, 23.228], [1.994, 2.762, 23.289], [2.008, 4.176, 21.111], [7.985, 5.536, 17.116], [7.959, 7.05, 19.032], [1.997, 8.409, 18.987], [2.018, 9.893, 17.036], [7.911, 5.643, 21.016], [0.049, 6.961, 23.221], [2.09, 8.477, 23.298], [2.012, 9.88, 21.128], [4.003, 0.031, 17.048], [4.007, 1.421, 19.046], [5.972, 2.836, 19.061], [5.976, 4.194, 17.033], [4.056, 0.133, 21.106], [4.025, 1.405, 23.228], [5.992, 2.86, 23.212], [5.968, 4.214, 21.118], [4.003, 5.616, 17.032], [4.024, 7.053, 19.046], [5.99, 8.515, 19.052], [5.986, 9.973, 17.117], [4.058, 5.721, 21.126], [3.965, 6.983, 23.233], [5.924, 8.613, 23.196], [5.981, 9.993, 21.017], [0.002, 0.012, 25.278], [7.977, 1.428, 27.289], [2.012, 2.745, 27.229], [2.015, 4.18, 25.29], [7.931, 0.112, 29.362], [7.959, 1.401, 31.471], [1.994, 2.762, 31.533], [2.008, 4.176, 29.354], [7.985, 5.536, 25.359], [7.959, 7.05, 27.275], [1.997, 8.409, 27.231], [2.018, 9.893, 25.279], [7.911, 5.643, 29.26], [0.049, 6.961, 31.464], [2.09, 8.477, 31.541], [2.012, 9.88, 29.371], [4.003, 0.031, 25.291], [4.007, 1.421, 27.289], [5.972, 2.836, 27.304], [5.976, 4.194, 25.276], [4.056, 0.133, 29.35], [4.025, 1.405, 31.471], [5.992, 2.86, 31.456], [5.968, 4.214, 29.361], [4.003, 5.616, 25.275], [4.024, 7.053, 27.289], [5.99, 8.515, 27.295], [5.986, 9.973, 25.36], [4.058, 5.721, 29.37], [3.965, 6.983, 31.476], [5.924, 8.613, 31.439], [5.981, 9.993, 29.26]]}, "superlattice_after_relaxing": {"cell_A": [[7.992, 0.0, 0.0], [0.0, 11.302, 0.0], [0.0, 0.0, 32.47]], "symbols": ["Ga", "As", "Ga", "As", "Ga", "As", "Ga", "As", "Ga", "As", "Ga", "As", "Ga", "As", "Ga", "As", "Ga", "As", "Ga", "As", "Ga", "As", "Ga", "As", "Ga", "As", "Ga", "As", "Ga", "As", "Ga", "As", "Ga", "As", "Ga", "As", "Ga", "As", "Ga", "As", "Ga", "As", "Ga", "As", "Ga", "As", "Ga", "As", "Ga", "As", "Ga", "As", "Ga", "As", "Ga", "As", "Ga", "As", "Ga", "As", "Ga", "As", "Ga", "As", "Ge", "Ge", "Ge", "Ge", "Ge", "Ge", "Ge", "Sn", "Ge", "Ge", "Ge", "Ge", "Ge", "Sn", "Ge", "Sn", "Ge", "Ge", "Ge", "Ge", "Ge", "Ge", "Ge", "Ge", "Ge", "Ge", "Ge", "Ge", "Ge", "Ge", "Sn", "Ge", "Ge", "Ge", "Ge", "Ge", "Ge", "Ge", "Ge", "Sn", "Ge", "Ge", "Ge", "Ge", "Ge", "Sn", "Ge", "Sn", "Ge", "Ge", "Ge", "Ge", "Ge", "Ge", "Ge", "Ge", "Ge", "Ge", "Ge", "Ge", "Ge", "Ge", "Sn", "Ge"], "positions_A": [[0.006, -0.001, 0.969], [0.017, 1.324, 3.035], [2.008, 2.723, 3.078], [2.021, 4.114, 1.076], [0.001, -0.097, 5.027], [0.001, 1.323, 7.022], [2.0, 2.736, 7.02], [1.998, 4.17, 5.039], [0.001, -0.086, 9.026], [-0.0, 1.329, 11.026], [1.999, 2.736, 11.002], [1.999, 4.149, 9.013], [0.001, -0.088, 13.026], [0.005, 1.368, 15.016], [1.997, 2.813, 15.03], [1.998, 4.148, 12.987], [0.005, 5.491, 1.093], [0.006, 6.964, 3.045], [2.002, 8.386, 3.012], [2.018, 9.868, 1.041], [-0.001, 5.574, 5.052], [-0.001, 6.976, 7.048], [1.999, 8.383, 7.021], [1.996, 9.789, 5.02], [-0.0, 5.558, 9.033], [-0.002, 6.98, 11.023], [1.998, 8.389, 11.004], [1.999, 9.803, 9.011], [0.0, 5.553, 13.009], [0.003, 7.019, 14.976], [1.995, 8.458, 15.033], [1.998, 9.804, 12.994], [3.998, 0.025, 0.996], [3.984, 1.319, 3.069], [5.988, 2.7, 3.029], [5.974, 4.137, 1.039], [3.998, -0.11, 5.043], [3.997, 1.322, 7.028], [5.994, 2.737, 7.009], [5.997, 4.154, 5.007], [3.996, -0.086, 9.029], [3.996, 1.329, 11.026], [5.993, 2.74, 11.011], [5.994, 4.147, 9.011], [3.994, -0.088, 13.022], [3.987, 1.367, 15.007], [5.992, 2.788, 15.055], [5.993, 4.145, 13.012], [3.994, 5.58, 0.969], [3.993, 6.963, 3.003], [5.993, 8.369, 3.049], [5.987, 9.944, 1.176], [4.0, 5.57, 5.021], [3.999, 6.974, 7.027], [5.995, 8.386, 7.039], [5.998, 9.786, 5.042], [3.997, 5.56, 9.025], [3.998, 6.978, 11.026], [5.994, 8.393, 11.011], [5.994, 9.807, 9.022], [3.995, 5.557, 13.025], [3.99, 7.021, 15.007], [5.995, 8.436, 15.02], [5.993, 9.807, 13.0], [-0.019, 0.011, 17.068], [7.961, 1.516, 19.018], [2.003, 2.84, 18.899], [1.993, 4.296, 16.958], [7.933, 0.211, 21.095], [7.959, 1.495, 23.202], [1.993, 2.858, 23.267], [2.012, 4.233, 21.062], [7.973, 5.688, 17.028], [7.95, 7.159, 18.988], [1.996, 8.5, 18.977], [1.99, 9.909, 16.985], [7.916, 5.709, 20.947], [0.052, 7.043, 23.151], [2.088, 8.567, 23.274], [2.013, 9.977, 21.109], [4.008, -0.006, 17.045], [4.018, 1.508, 18.973], [5.978, 2.951, 19.039], [5.993, 4.269, 16.989], [4.047, 0.246, 21.06], [4.023, 1.501, 23.192], [5.993, 2.952, 23.197], [5.965, 4.296, 21.106], [4.01, 5.68, 17.068], [4.029, 7.154, 19.047], [5.987, 8.625, 19.021], [5.995, 9.898, 16.952], [4.052, 5.797, 21.103], [3.964, 7.072, 23.199], [5.926, 8.703, 23.153], [5.974, 10.105, 20.981], [-0.0, 0.102, 25.242], [7.98, 1.52, 27.249], [2.013, 2.846, 27.213], [2.013, 4.281, 25.267], [7.933, 0.206, 29.315], [7.952, 1.428, 31.445], [1.996, 2.78, 31.482], [2.01, 4.282, 29.347], [7.982, 5.638, 25.31], [7.96, 7.147, 27.232], [1.999, 8.503, 27.21], [2.016, 9.984, 25.255], [7.911, 5.752, 29.223], [0.045, 6.974, 31.484], [2.085, 8.498, 31.49], [2.011, 9.971, 29.357], [4.004, 0.119, 25.246], [4.006, 1.51, 27.243], [5.973, 2.927, 27.281], [5.977, 4.288, 25.255], [4.053, 0.228, 29.304], [4.035, 1.432, 31.449], [5.995, 2.895, 31.381], [5.97, 4.32, 29.33], [4.005, 5.711, 25.24], [4.024, 7.146, 27.249], [5.989, 8.607, 27.278], [5.987, 10.056, 25.33], [4.062, 5.829, 29.329], [3.974, 7.015, 31.468], [5.933, 8.652, 31.409], [5.979, 10.089, 29.25]]}, "run_times": ["r²SCAN+rVV10 relaxation of a strained layer in VASP, 2 runs (4 to 32 atoms): 31 to 1,881 s each on 16 vCPUs (AMD EPYC, Intel Xeon).", "r²SCAN and HSE06 levels of a strained layer in VASP, 2 runs (4 to 32 atoms): 118 to 3,439 s each on 16 vCPUs (AMD EPYC, Intel Xeon).", "r²SCAN levels of a strained layer, without and with spin–orbit coupling, in VASP, 2 runs (4 to 32 atoms): 30 to 1,372 s each on 16 vCPUs (AMD EPYC).", "r²SCAN relaxation of the superlattice in VASP (128 atoms): 2,228 s on 60 vCPUs (AMD EPYC)."]}